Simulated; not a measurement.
{"formula": "Mg2ZnP2", "space_group": "P3m1", "property": "Seebeck coefficient against doping and temperature", "of": {"carriers": "electrons"}, "method": {"name": "Boltzmann equation at a constant relaxation time, on HSE06's bands with spin–orbit coupling, as our own script fitted them to its levels and r²SCAN's", "program": "The DFT code and BoltzTraP2 26.3.1", "known_error": "In our only tests with gaps over 1 eV in r²SCAN, on three oxides and TiCoSb, whose gaps reach 2.2 eV, it fell short of all 14 measured coefficients, typically by a third."}, "notes": ["BoltzTraP2 interpolated the bands from 497 k-points that symmetry leaves distinct, and misses further points near the edges by about 2 meV.", "Each mass is that of one parabolic band with as many electrons and the same conductivity or Seebeck coefficient.", "The values without an axis are for grains of all orientations side by side.", "While one sign of carrier conducts, the coefficient depends on how the relaxation time changes with energy, and not on its length. The second set of values has scattering in proportion to the density of states, which in doped crystals missed measurements by more, nearly always falling short, and sometimes had the wrong sign.", "Doping only moves the Fermi level in the static crystal's bands, which is crude at 10²¹ per cm³. Phonon drag and polarons are left out, and whether the crystal can be so doped or so heated isn't calculated.", "The remaining notes are on the crystal's structure and ground state.", "The gap in r²SCAN is typically 20 to 30% too narrow, by our tests."], "caution": "Some of these results are doubtful; see the notes after them.", "values": {"net_doping_per_cm3": [1e+18, 1e+19, 1e+20, 1e+21], "seebeck_coefficient_microvolt_per_K": {"300 K": [-483, -288, -117, -44], "600 K": [-582, -385, -200, -78], "900 K": [-647, -449, -259, -108]}, "seebeck_coefficient_with_scattering_by_density_of_states_microvolt_per_K": {"300 K": [-430, -237, -78, -20], "600 K": [-519, -322, -138, -36], "900 K": [-573, -376, -186, -57]}, "seebeck_coefficient_by_axis_microvolt_per_K": {"a": {"300 K": [-485, -290, -120, -49], "600 K": [-589, -392, -208, -85], "900 K": [-657, -460, -269, -115]}, "c": {"300 K": [-479, -284, -112, -24], "600 K": [-566, -369, -181, -52], "900 K": [-620, -422, -230, -81]}}, "conductivity_over_relaxation_time_1e18_per_ohm_m_s": {"300 K": [0.11, 1.1, 10, 81], "600 K": [0.1, 1.0, 9.7, 79], "900 K": [0.093, 0.92, 9.0, 77]}, "conductivity_over_relaxation_time_by_axis_1e18_per_ohm_m_s": {"a": {"300 K": [0.11, 1.1, 10, 96], "600 K": [0.1, 1.0, 10, 94], "900 K": [0.1, 1.0, 9.8, 92]}, "c": {"300 K": [0.11, 1.1, 10, 52], "600 K": [0.094, 0.93, 8.7, 50], "900 K": [0.078, 0.78, 7.3, 47]}}, "undoped_seebeck_coefficient_microvolt_per_K": {"900 K": -450}, "undoped_seebeck_coefficient_with_scattering_by_density_of_states_microvolt_per_K": {"900 K": -396}, "undoped_seebeck_coefficient_by_axis_microvolt_per_K": {"a": {"900 K": -678}, "c": {"900 K": -69}}, "undoped_conductivity_over_relaxation_time_1e18_per_ohm_m_s": {"900 K": 0.00046}, "undoped_conductivity_over_relaxation_time_by_axis_1e18_per_ohm_m_s": {"a": {"900 K": 0.00044}, "c": {"900 K": 0.00052}}, "undoped_carriers_of_each_sign_per_cm3": {"900 K": 3500000000000000.0}, "fermi_level_above_the_conduction_band_bottom_eV": {"300 K": [-0.08, -0.02, 0.07, 0.3], "600 K": [-0.22, -0.1, 0.04, 0.29], "900 K": [-0.38, -0.2, -0.01, 0.27]}, "conductivity_mass_in_electron_masses": {"300 K": [0.26, 0.26, 0.27, 0.35], "600 K": [0.28, 0.28, 0.29, 0.36], "900 K": [0.3, 0.31, 0.31, 0.37]}, "seebeck_mass_in_electron_masses": {"300 K": [0.92, 0.92, 0.94, 1.5], "600 K": [0.99, 0.99, 1.0, 1.4], "900 K": [1.1, 1.1, 1.1, 1.3]}, "highest_power_factor_over_relaxation_time_1e10_W_per_m_K2_s": {"300 K": 16, "600 K": 50, "900 K": 91}, "doping_at_that_power_factor_per_cm3": {"300 K": 9e+20, "600 K": 7e+20, "900 K": 7e+20}, "seebeck_coefficient_at_that_power_factor_microvolt_per_K": {"300 K": -47, "600 K": -91, "900 K": -125}, "with_a_coefficient_of_at_least_100_microvolt_per_K": {"highest_power_factor_over_relaxation_time_1e10_W_per_m_K2_s": {"300 K": 14, "600 K": 50}, "doping_at_that_power_factor_per_cm3": {"300 K": 8e+19, "600 K": 6e+20}, "seebeck_coefficient_at_that_power_factor_microvolt_per_K": {"300 K": -134, "600 K": -102}}, "gap_of_these_bands_eV": 1.64}, "structure": {"cell": {"a": 4.015, "c": 6.551}, "sites": [["Mg", "1a", 0, 0, 0], ["Mg", "1b", "1/3", "2/3", 0.3596], ["Zn", "1c", "2/3", "1/3", 0.7272], ["P", "1a", 0, 0, 0.6099], ["P", "1c", "2/3", "1/3", 0.1335]], "relaxed_in": "r²SCAN", "starting_structure": "a calculated one from the Materials Project"}, "ground_state": {"method": "r²SCAN", "program": "dft", "energy_above_hull_meV_per_atom": 15, "magnetic_order": "none"}, "notes_on_the_results": {"notes": ["The bands are r²SCAN's, corrected by a fit to HSE06's own levels at 64 k-points. Near the edges the fit misses a point that is left out of it by about 2 meV, on average.", "The bands have a gap of 1.64 eV, against a gap of 1.37 eV in r²SCAN with spin–orbit coupling.", "Within 0.3 eV of their bottom, the conduction bands have minima at a point near k = (0.44, 0, 0.35) (6 valleys) and at K (2 valleys, 0.20 eV higher). Here k is in the reciprocal axes of the conventional cell. Valleys with a barrier of under 15 meV between them count as one.", "The undoped values hang on the gap, and the coefficient above all on the assumption that electrons and holes have the same relaxation time. At 900 K they hold only for a perfect crystal, since a real one's defects can outnumber so few carriers. At 900 K the coefficient can be tens of μV/K off, since the sums count no state over 18 kT from the Fermi level. At 300 and 600 K the gap is too wide for the sums to give them.", "The highest power factor is sought among the dopings of 10¹⁷ to 10²¹ per cm³ that give the coefficient the carriers' own sign, and leave the Fermi level within 0.5 eV of the gap. At 300 and 600 K its coefficient is under 100 μV/K in size, so the carriers' own conduction of heat would leave a poor thermoelectric."]}, "run_times": {"this_property": ["r²SCAN+SOC single point with band energies, 6 runs (5 atoms, 144 k-points): from 7 s (bands at 4 k-points) to 17 s (bands at 54 k-points) on 4 vCPUs (AMD EPYC), summing to 75 s.", "r²SCAN+SOC single point with band energies, 2 runs (5 atoms, 144 k-points): 11 s (bands at 256 k-points) and 14 s (bands at 176 k-points) on 16 vCPUs (AMD EPYC).", "Gaussian-process model of a hybrid's correction to the bands, 3 runs: 1 to 2 s each on 4 vCPUs (AMD EPYC), summing to 5 s.", "HSE06+SOC single point with band energies, 2 runs (5 atoms, 100 k-points, light settings): 73 s (bands at 27 k-points) and 98 s (bands at 20 k-points) on 16 vCPUs (AMD EPYC).", "BoltzTraP2, band interpolation and Boltzmann transport (5 atoms, 14 bands, 497 irreducible k-points): 36 s on 4 vCPUs (AMD EPYC).", "BoltzTraP2, band interpolation and search for valleys (5 atoms, 14 bands, 497 irreducible k-points): 35 s on 4 vCPUs (AMD EPYC).", "Together these used 62 vCPU-minutes."]}}